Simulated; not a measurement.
{"property": "capture of carriers at a defect's level", "host": "4H-SiC", "formula": "SiC", "space_group": "P6_3mc", "defect": "vanadium (V, which isn't a vacancy) on a site of Si next to an interstitial C", "symbol": "V_Si–C_i", "level": "(+2/+1)", "lies_on": "the quasi-cubic site of Si", "method": "Every value is calculated by DFT, and not measured, in our plane-wave PAW DFT code. Each is under its method's name: the screened hybrid HSE06; DD-r²SCAN, which is r²SCAN with a share of 1/ε∞ = 0.151 of unscreened exact exchange; the middle-range hybrid HISS; or plain r²SCAN, whose gap is too narrow. The cell has 160 sites, on r²SCAN's lattice, with a shifted 2×2×2 k-mesh and smooth cutoffs centred on 390 eV (HSE06, DD-r²SCAN, HISS and r²SCAN). Each charge's start came from a search of many sites, shapes and spins in r²SCAN and HSE06, on an earlier build. HSE06 relaxed those starts. To find two states that a downhill path joins, one charge's structure is then given the other charge and relaxed. Each method relaxed both states at those spins, and followed each along the line through the minima, with closed shells kept unpolarised. Lower electronic states were searched for at both minima's structures, and not at the other points. The points take a looser SCF tolerance than the default, which moved a test's energy by under 0.2 meV. Where the carrier leaves its orbital on the defect, the difference of the two curves is extended as a straight line. Levels have Kumagai and Oba's correction (Phys. Rev. B 89, 195205), and count from that method's own band edges. The ions beyond the cell are added, as a second vibration that a point charge displaces, to the relaxation energies, Huang–Rhys factors, light, barriers and cross-sections. Cross-sections follow Alkauskas, Yan and Van de Walle (Phys. Rev. B 90, 075202), on each method's anharmonic curves. All take HSE06's electron–phonon coupling with the bands within 26 meV of the edge, uncorrected for the cell's charge, and a point charge's Sommerfeld factor at HSE06's harmonic mean mass. That analysis is by our own code. There is no spin–orbit coupling, dispersion term, vibrational entropy or narrowing of the gap by vibrations.", "lab_check": {"result": "This kind missed most of the marks that were set before it was compared with measurements. Only its levels passed. The figures are HSE06's, mostly for Si, Ge and GaN, and no gate oxide or silicon nitride was checked.", "levels": "Passed in HSE06 and DD-r²SCAN, and missed in the other two. 55 of 57 were found, and missed by 0.13 eV on average (10% of the gap), and by up to 0.67. DD-r²SCAN's missed by 0.13, HISS's by 0.18 and r²SCAN's by 0.28. Differences within a host missed by 0.14 eV, which is 90% of their mean size, though those over 0.2 eV had the right sign in 93% of pairs. The only three in oxides (Ga₂O₃ and ZnO) were all about 0.4 eV too shallow (34 to 71% of their depth). HSE06's gaps of GaN and AlN are 8% too narrow, and the other hybrids' 5 to 16% too wide. Oxides' gaps may be further off.", "relaxation_energies": "Missed. 20 were too large by 0.17 eV on average (53% of the measured mean), as an offset and not a factor, and the other hybrids' were larger still. In GaN about 0.07 eV of that comes from how the measured ones are defined. Changes within a host were good to 28%, and those over 0.1 eV had the right sign in 96% of pairs. Ten phonon energies were 37% too low, largely as they leave out the ions beyond the cell.", "light": "Missed. All 16 energies were too low, by 0.45 eV on average (17%; DD-r²SCAN's missed by 12% and HISS's by 11%) and by up to 1.3 in ZnO, though changes over 0.2 eV within a host all had the right sign. Ten widths in GaN were within 11% on average, but their order was unreliable.", "cross_sections": "Missed badly. 30 of 44 got a value. The 16 that release under three times their relaxation energy were off by a median factor of 10, and by up to 10⁵. The other 14 were off by a median factor of about 6,000, and by up to 10¹⁰ or more, nearly all too low, as were all 7 at attractive centres.", "barriers": "Missed. The cross-sections' own had a value for only 11, which missed by 0.02 eV on average, or as much as their size. Of the 16 classical barriers on the curves, 8 were under 0.1 eV, and the rest were 0.12 to 2.3 eV. So a high barrier or a small cross-section here doesn't show that the real capture is slow."}, "known_error": "A random sample, of 69 levels of 25 defects, was repeated in HSE06 in a cell about twice as large, at one k-point. In gaps over 2 eV the levels moved by 0.3% of the gap on average, the relaxation energies by 1.5% of their mean and the barriers by 5% of theirs. In narrower gaps those were 1.3%, 7% and 27%, the last mostly in a few cases. Cross-sections typically moved under twofold, but at worst by over 10⁵ (in Ge). By the later, fuller set of those repeats, about one in nine distances between the minima, and one in seven Huang–Rhys factors, moved by 10% or more. Searching 26 crossings in all coordinates changed their barriers by about 20% of their mean, and lowered 5 by over 0.1 eV. In a small cell, VASP's HSE06 repeated 172 sums of the two relaxation energies to 0.3% of their mean in the wider gaps, and to 0.5% in the narrower. In one more it ended in another electronic state, and was 55% higher. A barrier that rests on an extended curve is rough. Searching 61 defects again, with three times the random moves, found a lower state at 7 of their 183 stable charges (4%).", "definitions": "Q is the mass-weighted distance along the straight line from the higher charge's minimum (x = 0) to the lower's (x = 1). A charge's relaxation energy is its energy at the other's structure above its own minimum. Its phonon energy is from the cell's curvature along Q about that minimum, and its Huang–Rhys factor counts the phonons in its relaxation. A barrier on the curves is the least classical energy at which the two states meet, with the carrier at its band's edge. Tunnelling or a crossing off the line can make a real activation energy far lower, and a repulsive centre's field adds to it. Marcus's is (released − λ)²/4λ, for the mean relaxation energy λ, where the two are within twofold. A capture is inverted if it releases more than the final charge's relaxation energy. Light's energies are vertical ones, between the level and that band's edge. They're given where they lie in the gap and both charges keep the carrier on the defect, and don't show that it glows. A width is at half height, for a Gaussian. It takes one vibration along the line for all those in the cell, and so is narrower than they would give wherever soft and stiff ones both take part. A cross-section is for direct capture by many phonons alone, into one final structure, and is the coefficient over √(3kT/m), with the density-of-states mass. It leaves out capture through excited or hydrogen-like states, other vibrations, Auger capture and light, so a real one can be far larger. The carrier is taken to be in its band, though many oxides trap holes by themselves. A host's atom between the sites, with an empty site beside it, has sometimes just swung aside by about 1 Å, with its bonds whole. A small v is a vacancy.", "notes_with_values_in_HSE06_unless_they_name_another_method": ["Some of these results are doubtful; see the notes after them."], "band_gap_eV": {"HSE06": 3.14, "DD-r²SCAN": 3.5, "HISS": 3.68, "r²SCAN": 2.61}, "level_above_valence_band_eV": {"HSE06": 0.64, "DD-r²SCAN": 0.71, "HISS": 0.83, "r²SCAN": 0.3}, "distance_between_the_minima_u½Å": {"HSE06": 0.93, "DD-r²SCAN": 0.92, "HISS": 0.94, "r²SCAN": 0.9}, "longest_move_of_an_atom_Å": {"HSE06": 0.09, "DD-r²SCAN": 0.09, "HISS": 0.1, "r²SCAN": 0.09}, "part_of_each_relaxation_energy_from_ions_beyond_the_cell_eV": 0.09, "states": [{"charge": 2, "net_spin_μB": 1, "structure_in_HSE06": "One V lies 0.93 Å from a 4-fold site of Si, with 5 C at 1.80 to 2.16 Å and 3 Si at 2.52 to 2.55 Å. One C lies 0.88 Å from a 4-fold site of Si, with 1 C at 1.29 Å and 1 V at 1.80 Å. Those two atoms are 1.80 Å apart.", "relaxation_energy_eV": {"HSE06": 0.47, "DD-r²SCAN": 0.47, "HISS": 0.54, "r²SCAN": 0.41}, "phonon_energy_meV": {"HSE06": 61, "DD-r²SCAN": 61, "HISS": 65, "r²SCAN": 58}, "Huang_Rhys_factor": {"HSE06": 7.0, "DD-r²SCAN": 6.9, "HISS": 7.7, "r²SCAN": 6.3}}, {"charge": 1, "net_spin_μB": 2, "structure_in_HSE06": "One V lies 0.84 Å from a 4-fold site of Si, with 5 C at 1.74 to 2.24 Å and 3 Si at 2.58 Å. One C lies 0.91 Å from a 4-fold site of Si, with 1 C at 1.32 Å and 1 V at 1.74 Å. Those two atoms are 1.74 Å apart.", "relaxation_energy_eV": {"HSE06": 0.47, "DD-r²SCAN": 0.47, "HISS": 0.53, "r²SCAN": 0.43}, "phonon_energy_meV": {"HSE06": 62, "DD-r²SCAN": 62, "HISS": 66, "r²SCAN": 60}, "Huang_Rhys_factor": {"HSE06": 6.9, "DD-r²SCAN": 6.9, "HISS": 7.4, "r²SCAN": 6.4}}], "electron_capture": {"reaction": "V_Si–C_i(+2) + e⁻ → V_Si–C_i(+1)", "centre": "attractive", "energy_released_eV": {"HSE06": 2.5, "DD-r²SCAN": 2.79, "HISS": 2.85, "r²SCAN": 2.31}, "barrier_rests_on_an_extended_curve_in": "HSE06, DD-r²SCAN, HISS and r²SCAN", "barrier_on_the_curves_eV": {"HSE06": "over 2.5", "DD-r²SCAN": "over 2.5", "HISS": "over 2.5", "r²SCAN": "over 2.5"}, "Marcus's_barrier_eV": {"HSE06": 2.19, "DD-r²SCAN": "over 2.5", "HISS": "over 2.5", "r²SCAN": 2.13}, "emitted_light_eV": {"HSE06": 2.03, "DD-r²SCAN": 2.32, "HISS": 2.32, "r²SCAN": 1.88}, "its_width_at_0_K_eV": {"HSE06": 0.43, "DD-r²SCAN": 0.43, "HISS": 0.45, "r²SCAN": 0.41}, "absorbed_light_that_frees_the_carrier_eV": {"HSE06": 2.97, "DD-r²SCAN": 3.26, "HISS": 3.38}, "doubts_on_the_cross_section": "In HSE06 the capture releases over three times its relaxation energy, where one vibration gives far too little, and other routes usually take over. An attractive centre often captures much faster through its hydrogen-like states.", "direct_multiphonon_cross_section_at_300_K_cm²": {"HSE06": "under 1e-24", "DD-r²SCAN": "under 1e-24", "HISS": "under 1e-24", "r²SCAN": "under 1e-24"}, "in_HSE06": {"coupling_eV_per_u½Å": 0.027, "coupling_taken_at": "V_Si–C_i(+1)", "Sommerfeld_factor_at_300_K": 19.0}}, "hole_capture": {"reaction": "V_Si–C_i(+1) + h⁺ → V_Si–C_i(+2)", "centre": "repulsive", "energy_released_eV": {"HSE06": 0.64, "DD-r²SCAN": 0.71, "HISS": 0.83, "r²SCAN": 0.3}, "barrier_on_the_curves_eV": {"HSE06": 0.02, "DD-r²SCAN": 0.03, "HISS": 0.04, "r²SCAN": 0.01}, "Marcus's_barrier_eV": {"HSE06": 0.02, "DD-r²SCAN": 0.03, "HISS": 0.04, "r²SCAN": 0.01}, "emitted_light_eV": {"HSE06": 0.17, "DD-r²SCAN": 0.24, "HISS": 0.3}, "absorbed_light_that_frees_the_carrier_eV": {"HSE06": 1.11, "DD-r²SCAN": 1.18, "HISS": 1.36, "r²SCAN": 0.72}, "direct_multiphonon_cross_section_at_300_K_cm²": {"HSE06": 4e-18, "DD-r²SCAN": 3e-18, "HISS": 2.5e-18, "r²SCAN": 3.6e-18}, "its_range_among_the_hybrids_in_decades": 0.2, "in_HSE06": {"coupling_eV_per_u½Å": 0.024, "coupling_taken_at": "V_Si–C_i(+2)", "Sommerfeld_factor_at_300_K": 0.0028, "coefficient_at_300_K_cm³_per_s": 3.6e-11, "cross_section_cm²": {"150 K": 6.7e-19, "450 K": 8.8e-18}, "its_activation_energy_near_300_K_eV": 0.06}}, "agreement_between_methods": {"the_level_lies": {"in the gap's lower half": "HSE06, DD-r²SCAN, HISS and r²SCAN"}, "the_lower_barrier_on_the_curves_is": {"the hole's": "HSE06, DD-r²SCAN, HISS and r²SCAN"}, "the_electron's_capture_is": {"inverted": "HSE06, DD-r²SCAN, HISS and r²SCAN"}, "the_hole's_capture_is": {"inverted": "HSE06, DD-r²SCAN and HISS", "not inverted": "r²SCAN"}, "range_of_λ_among_the_hybrids_as_percent_of_its_mean": 12}, "atoms_in_HSE06": {"orbital_that_takes_the_carrier": "By Löwdin's projections at x = 0.5 and one k-point, which can make like atoms differ, it has 46% on V1 (mostly d), 12% on C1 (mostly p) and 8% on C3 (mostly p), and 2% on the half of the atoms that is furthest from the defect.", "bonds_and_near_distances_that_change_most_Å_from_+2_to_+1": ["C6–V1 2.162 → 2.244", "Si1–C3 1.940 → 1.863", "Si1–V1 2.517 → 2.585", "V1–C1 1.799 → 1.744", "C3–V1 1.919 → 1.972", "Si2–C2 1.964 → 1.917"], "columns": "atom | place at x = 0, in Å from the defect's middle | move to x = 1, in Å | moments at x = 0 and 1, in μB | Bader charges likewise", "nearest_atoms": ["V1 | 0.02 0.01 -0.90 | 0.02 0.01 0.09 | 0.57 0.94 | 1.60 1.56", "C1 | -0.02 -0.01 0.90 | 0.06 0.03 0.03 | 0.10 0.30 | -0.43 -0.47", "C2 | 0.02 0.01 2.19 | 0.02 0.01 0.06 | 0.04 0.09 | -1.47 -1.68", "C3 | -1.63 -0.94 -0.64 | -0.04 -0.02 -0.06 | 0.00 0.07 | -2.34 -2.52", "C4 | 1.72 -0.93 -0.69 | 0.03 -0.03 -0.01 | 0.05 0.07 | -2.44 -2.52", "C5 | 0.06 1.95 -0.69 | -0.01 0.04 -0.01 | 0.04 0.07 | -2.44 -2.52", "C6 | 0.05 0.03 -3.06 | 0.00 0.00 0.00 | 0.01 0.02 | -2.72 -2.76", "Si1 | -1.60 -0.93 -2.58 | 0.00 0.00 0.02 | 0.00 0.03 | 2.80 2.84", "Si2 | 1.68 0.97 2.62 | -0.01 -0.01 0.01 | 0.00 0.03 | 2.85 2.86"]}, "curves_in_HSE06": {"columns": "x | Q in u½Å | the cell's energy in eV above its own minimum, of V_Si–C_i(+2) | of V_Si–C_i(+1). Brackets mark a point that the curve leaves out, as one charge's electrons are changing their state there or before it, and a dash one that wasn't obtained.", "points": ["-2.66 | -2.48 | 2.581 | (4.220)", "-1.93 | -1.80 | 1.390 | 2.871", "-1.26 | -1.17 | 0.596 | 1.788", "-0.60 | -0.56 | 0.139 | 0.947", "0.00 | 0.00 | 0.000 | 0.380", "0.25 | 0.23 | 0.024 | 0.216", "0.50 | 0.47 | 0.096 | 0.097", "0.75 | 0.70 | 0.215 | 0.025", "1.00 | 0.93 | 0.382 | 0.000", "1.60 | 1.49 | 0.970 | 0.144", "2.22 | 2.07 | (1.658) | 0.603", "2.85 | 2.66 | – | 1.400", "3.52 | 3.28 | – | 2.595"]}, "host_crystal": {"primitive_cell_Å": ["3.0779 0.0000 0.0000", "-1.5390 2.6655 0.0000", "0.0000 0.0000 10.0772"], "supercell_matrix": [[0, 4, 0], [2, -1, -1], [-5, -2, 0]], "nearest_image_Å": 12.3, "means_over_directions_in_r²SCAN": {"optical_permittivity": 6.64, "static_permittivity": 10.0, "mean_longitudinal_optical_phonon_meV": 121}, "masses_of_one_band_and_valley_in_HSE06": {"electron": {"density_of_states": 0.35, "harmonic_mean": 0.34}, "hole": {"density_of_states": 1.6, "harmonic_mean": 0.68}}}, "notes_on_the_results": {"notes_with_values_in_HSE06_unless_they_name_another_method": ["This V_Si–C_i(+2) lies 0.21 eV above the lowest that was found at that charge, and so is metastable. The level between the two charges' lowest states is at 0.85 eV from the valence band's edge.", "In the search for starts V_Si–C_i(+1) had another spin within 0.1 eV, so its spin is undecided."]}, "run_times": ["HSE06 relaxation and search for lower electronic states in our DFT code, 4 runs (161 atoms): 25 to 45 s each on one H100.", "HSE06 in our DFT code: both charges' relaxations, the points of both curves, and the searches for lower electronic states (161 atoms): 238 s on one H100.", "HSE06 relaxation of the perfect supercell, and band edges in the primitive cell, in our DFT code (160 atoms): 12 s on one H200.", "HSE06 electron–phonon couplings with the band edges in our DFT code (161 atoms): 146 s on one H100.", "DD-r²SCAN in our DFT code: both charges' relaxations, the points of both curves, and the searches for lower electronic states (161 atoms): 258 s on one H100.", "DD-r²SCAN relaxation of the perfect supercell, and band edges in the primitive cell, in our DFT code (160 atoms): 15 s on one H100.", "HISS in our DFT code: both charges' relaxations, the points of both curves, and the searches for lower electronic states (161 atoms): 300 s on one H100.", "HISS relaxation of the perfect supercell, and band edges in the primitive cell, in our DFT code (160 atoms): 33 s on one H200.", "r²SCAN in our DFT code: both charges' relaxations, the points of both curves, and the searches for lower electronic states (161 atoms): 1,241 s on 32 vCPUs (AMD EPYC 9755).", "r²SCAN relaxation of the perfect supercell, and band edges in the primitive cell, in our DFT code (160 atoms): 17 s on 32 vCPUs (AMD EPYC)."]}